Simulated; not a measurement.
{"formula": "Cs2Ga3(As3O10)(AsO4)2", "space_group": "C2/c", "property": "effective masses", "method": {"name": "r²SCAN without spin–orbit coupling or phonons, as the bare bands' conductivity masses, averaged over each edge's carriers at 300 K", "program": "The DFT code and BoltzTraP2 26.3.1", "known_error": "We have no test on bands as narrow as its holes', whose masses depend strongly on the functional, and whose real carriers often hop as small polarons, while in our tests the electrons' masses of 12 semiconductors were 8% off HSE06's."}, "notes": ["A carrier's mass is the harmonic mean over directions.", "The distance to the next band is the least at one k-point, among the states within 0.1 eV of the edge.", "A density-of-states mass gives the effective density of states at 300 K, and can lie under the conductivity mass where a band isn't parabolic.", "Values are capped at 50 mₑ. A heavier mass is only rough, and the interpolation's noise can make it far too light.", "Coordinates of k are in the reciprocal axes of the conventional cell.", "The remaining notes are on the crystal's structure and ground state.", "The gap in r²SCAN is typically 20 to 30% too narrow, by our tests."], "values": {"electron_mass_mₑ": 0.49, "electron_masses_by_direction_mₑ": {"at 5° from c": 0.41, "across that direction": 0.53}, "electron_density_of_states_mass_mₑ": 0.47, "effective_density_of_conduction_states_at_300_K_per_cm3": 8.2e+18, "conduction_bottom_at": "Γ", "distance_to_the_next_conduction_band_eV": 0.98, "hole_mass_mₑ": 15, "hole_masses_by_direction_mₑ": {"along c": 7.5, "along b": 19, "normal to the bc plane": "over 50"}, "hole_density_of_states_mass_mₑ": 12, "effective_density_of_valence_states_at_300_K_per_cm3": 1e+21, "valence_top_at": "zone-boundary point k = (0.5, 0.5, 0)", "distance_to_the_next_valence_band_eV": 0.0}, "structure": {"cell": {"a": 27.188, "b": 5.093, "c": 12.516, "beta": 94.19}, "sites": [["Cs", "8f", 0.1284, 0.0499, 0.3455], ["Ga", "4a", 0, 0, 0], ["Ga", "8f", 0.1987, 0.4323, 0.6143], ["As", "4e", 0, 0.7515, 0.25], ["As", "8f", 0.0693, 0.4978, 0.0847], ["As", "8f", 0.2291, 0.431, 0.8731], ["O", "8f", 0.0218, 0.0788, 0.8552], ["O", "8f", 0.0396, 0.3146, 0.4915], ["O", "8f", 0.0469, 0.4535, 0.715], ["O", "8f", 0.0613, 0.1774, 0.0627], ["O", "8f", 0.1271, 0.408, 0.6095], ["O", "8f", 0.1892, 0.4818, 0.4643], ["O", "8f", 0.1937, 0.4904, 0.2613], ["O", "8f", 0.2148, 0.0739, 0.6186], ["O", "8f", 0.2382, 0.1044, 0.8826]], "relaxed_in": "r²SCAN", "starting_structure": "a calculated one from the Materials Project"}, "ground_state": {"method": "r²SCAN", "program": "dft", "energy_above_hull_meV_per_atom": 0, "magnetic_order": "none"}, "notes_on_the_results": {"notes": ["Holes, whose edge lies at the zone-boundary point k = (0.5, 0.5, 0): 7.49 mₑ along c, 19.4 along b and 89 normal to the bc plane, with a harmonic mean of 15.3. Their density-of-states mass, with all bands and valleys, is 11.9 mₑ. At the edge's own wavevector, the next band lies 0.01 eV lower. Among the states within 0.1 eV of the edge, that vertical distance falls to zero."]}, "run_times": {"this_property": ["r²SCAN single point with band energies, 6 runs (56 atoms, 15 k-points): from 11 s (bands at 1 k-point) to 6.0 min (bands at 320 k-points) on 16 vCPUs, summing to 17 min.", "BoltzTraP2, band interpolation and Boltzmann transport (56 atoms, 13 bands, 439 irreducible k-points): 4 s on 4 vCPUs (Intel Xeon).", "Together these used 4.5 vCPU-hours."]}}